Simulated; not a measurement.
{"formula": "AgGaGeS4", "space_group": "I-4", "property": "point defect", "of": {"defect": "Ge on Ga's site"}, "method": {"name": "r²SCAN supercell at one k-point, searched from several starting structures in PBEsol, corrected for its size, and set against HSE06's band edges", "program": "VASP 6.6.1, with our DFT code for the band edges and the permittivity, and pydefect 0.10.1 for the correction"}, "notes": ["Charges from +1 to −1 were calculated, in a supercell of 56 atoms whose images lie 11.5 Å apart. There, at one mean-value k-point, away from Γ, VASP relaxed ten defect structures with PBEsol, and then, with r²SCAN, the best at each charge that the defect held. A relaxation stops, often at its first step in the second functional, once it is predicted to gain under 4 meV more in the first or 8 meV in the second, and that gain is counted. One that runs out of steps may have up to 50 meV left. The size correction (after Kumagai and Oba) uses a static permittivity of 8.4 to 8.8 by axis.", "The remaining notes are on the crystal's structure and ground state.", "r²SCAN puts Cu's and Ag's filled d levels too high, so such a compound's gap is typically 0.6 to 1.1 eV too narrow, and can close."], "caution": "Some of these results are doubtful; see the notes after them.", "values": {"host_band_gap_eV": 3.07, "stable_charges": [1, 0, -1], "transition_levels": [{"charges": "+1/0", "above_valence_band_eV": 2.16, "below_conduction_band_eV": 0.91}, {"charges": "0/-1", "above_valence_band_eV": 2.21, "below_conduction_band_eV": 0.86}], "formation_energy_with_fermi_level_at_valence_band_top_eV": {"+1": -1.2, "0": 0.96, "-1": 3.18}, "formation_energy_with_fermi_level_in_mid_gap_eV": 0.34, "growth_for_these_energies": {"favours_the_defect": "most", "chemical_potentials_from_elements_at_0_K_eV": {"Ge": 0.0, "Ga": -1.33}, "in_equilibrium_with": ["elemental Ag", "solid GeS₂ from the Materials Project"]}, "opposite_growth": {"chemical_potentials_from_elements_at_0_K_eV": {"Ge": -1.21, "Ga": -2.03}, "in_equilibrium_with": ["elemental S", "solid AgGaS₂ from the Materials Project", "solid Ga₂S₃ from the Materials Project"], "adds_to_formation_energy_eV": 0.51}, "unpaired_electrons": {"+1": 0, "0": 1, "-1": 0}, "capture_of_a_carrier": {"charge_before": 0, "captures": "hole", "zero_phonon_line_eV": 2.16, "relaxation_energy_eV": 0.65, "mean_phonon_energy_meV": 33, "huang_rhys_factor": 19.7, "classical_barrier_to_nonradiative_capture_eV": 0.88, "emission_peak_if_radiative_eV": 1.51, "emission_width_at_300_K_eV": 0.46}}, "structure": {"cell": {"a": 5.737, "c": 9.675}, "sites": [["Ag", "2a", 0, 0, 0], ["Ga", "2b", 0, 0, 0.5], ["Ge", "2c", 0, 0.5, 0.25], ["S", "8g", 0.2187, 0.2435, 0.3646]], "relaxed_in": "r²SCAN", "starting_structure": "a calculated one from the Alexandria database"}, "ground_state": {"method": "r²SCAN", "program": "our DFT code", "energy_above_hull_meV_per_atom": 0, "magnetic_order": "none"}, "notes_on_the_results": {"notes": ["Aligned by the mean electrostatic potential, HSE06's valence-band top lies 0.52 eV below r²SCAN's, and its conduction-band bottom 0.22 eV above r²SCAN's, whose gap is 2.33 eV with the supercell's settings. Unless it is said below, a deep level stays put while those edges move, so its depth changes by that edge's shift.", "At a charge of +1, it has 4 S at 2.25 Å, where Ga had 4 S at 2.29 Å. At a charge of 0, with one unpaired electron and 83% of the atoms' spin on one Ge and four S, it has 4 S at 2.37 to 2.42 Å, where Ga had 4 S at 2.29 Å. At a charge of −1, it has 4 S at 2.46 to 2.61 Å, where Ga had 4 S at 2.29 Å, and lies 0.3 Å off the site.", "At a charge of 0 the defect can capture a hole from the valence-band top, which frees 2.16 eV. The atoms then move, by 3.4 amu^½ Å in mass-weighted distance, and give 0.65 eV to phonons, so the emission peaks at 1.51 eV. Of that relaxation, 0.09 eV is the correction for the cell's size, mostly for the ions' polarisation beyond it. The motion and its forces are only those within the cell. By the forces that set off that motion, the phonons' mean energy is 33 meV, and so the Huang–Rhys factor is 20. That makes the band 0.35 eV wide at half its height in the cold, and 0.46 eV at 300 K. The two states' parabolas cross 0.88 eV up, which is the classical barrier to capture without light. Any error in HSE06's gap passes into these energies. Stiff modes rule the phonons' mean energy, so the Huang–Rhys factor is a lower bound. In our tests in GaN, this method's emission peaks were 0.15 to 0.9 eV too low.", "With the Fermi level less than 1.20 eV above the valence-band top its energy is below zero, so it would form until it had pushed the Fermi level back.", "The charge 0 is stable by only 0.02 eV, which is within this method's error, so it may not be stable at all. Only the nearest neighbours are listed, so longer bonds may be left out. HSE06 often makes so wide a gap too narrow, by a few tenths of an eV or, in the widest, by over 2 eV, so levels may lie further from one edge or both than is given, and one just inside the true gap may be missed. The edges' error also passes into the formation energies of charged states, and of those with a shallow or localised carrier.", "The remaining notes are on the crystal's structure and ground state.", "Learned potentials relaxed some other structures of this formula and put them higher, and DFT didn't calculate them, so one may still be lower."], "on_the_method": {"known_error": "This sort of defect wasn't checked systematically, but donors' levels deeper than 0.1 eV were 0.4 eV from measured ones on average, and anion vacancies' 0.6 eV; formation energies were 0.5 eV off for Schottky and Frenkel pairs, nearly all in halides, and a like calculation of neutral oxygen vacancies was 0.8 eV off."}}, "run_times": {"this_property": ["Our DFT code, r²SCAN single point (7 atoms, 4×4×4 k-mesh): 5 s on 4 vCPUs (AMD EPYC).", "Our DFT code, HSE06 single point with band energies (7 atoms, 4×4×4 k-mesh, bands at 3 k-points): 47 s on 16 vCPUs (AMD EPYC).", "Our DFT code, r²SCAN single point with band energies (7 atoms, 5×5×5 k-mesh, bands at 4 k-points): 8 s on 4 vCPUs (AMD EPYC).", "Our DFT code, r²SCAN DFPT Γ-point phonons, permittivity and Born charges with their ground state (7 atoms, 5×5×5 k-mesh, further k-points of its own for the field's response): 24 s on 16 vCPUs (AMD EPYC).", "pydefect, finite-size charge corrections, 11 runs: 2 to 3 s each on 4 vCPUs (Intel Xeon), summing to 25 s.", "Its runs, timed or not, include those on the perfect crystal, and any on an element, but not those behind its hull of competing phases."]}}